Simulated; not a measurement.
{"formula": "Sn3N4", "space_group": "Fd-3m", "property": "point defect", "of": {"defect": "P on N's site"}, "method": {"name": "HSE06 supercell at one k-point, with the atoms held where r²SCAN left them after a search in PBEsol, and corrected for its size", "program": "VASP 6.6.1, with our DFT code for the band gap and the permittivities, and pydefect 0.10.1 for the correction"}, "notes": ["VASP then ran HSE06 on six of the defect's structures and on the perfect cell, with the atoms held. Those are the states that were stable in r²SCAN or might become so, and the hybrid hasn't tested any other charge. The valence-band top is the perfect cell's highest level, moved by r²SCAN's step from its k-point to the true top, and the gap of 1.6 eV is HSE06's by our DFT code. These values leave out spin–orbit coupling, which hardly changes the ground state's gap.", "No charge more positive than +4 was calculated, though it may reach one, so a level may be missing. An electron that might trap itself beside it wasn't sought. Only the nearest neighbours are listed, so longer bonds may be left out."], "structure": {"origin_choice": 2, "cell": {"a": 9.037}, "sites": [["Sn", "8a", 0.125, 0.125, 0.125], ["Sn", "16d", 0.5, 0.5, 0.5], ["N", "32e", 0.259, 0.259, 0.259]], "relaxed_in": "r²SCAN", "starting_structure": "a calculated one from the Materials Project"}, "values": {"host_band_gap_eV": 1.64, "stable_charges": [4, 0], "further_charges_may_be_stable": true, "transition_levels": [{"charges": "+4/0", "above_valence_band_eV": 1.02, "below_conduction_band_eV": 0.61}]}, "ground_state": {"method": "r²SCAN", "program": "our DFT code", "energy_above_hull_meV_per_atom": 89, "magnetic_order": "none"}, "notes_on_the_results": {"notes": ["Charges from +4 to −2 were calculated, in a supercell of 84 atoms whose images lie 11.1 Å apart. There, at one mean-value k-point, away from Γ, VASP relaxed 23 defect structures with PBEsol, and then, with r²SCAN, the best at each charge that the defect held. A relaxation stops, often at its first step in the second functional, once it is predicted to gain under 4 meV more in the first or 8 meV in the second, and that gain is counted. One that runs out of steps may have up to 50 meV left. The size correction (after Kumagai and Oba) uses a static permittivity of 15.4.", "As the Fermi level rises through the gap, the defect's charge goes from +4 to 0. (+4/0) lies 1.02 eV above the valence-band top and 0.61 eV below the conduction-band bottom. It takes more than one electron at once (negative U), and there the charge +3 lies 0.49 eV higher by a hydrogen-like estimate, +2 lies 0.93 eV higher and +1 lies 0.29 eV higher. No negative state was found to be stable in the gap.", "Counting from the valence-band top, the study from r²SCAN's energies, in the same gap, has (+4/0) at 1.02 eV.", "At a charge of 0, it has 4 Sn at 2.35 to 2.41 Å, where N had 4 Sn at 2.10 to 2.18 Å. At a charge of +4, it has 2 N at 1.73 Å, where N had 4 Sn at 2.10 to 2.18 Å (of which 4 Sn are now 2.46 to 3.73 Å away), and lies 1.4 Å off the site.", "The remaining notes are on the crystal's structure and ground state.", "At its size, the gap in r²SCAN is typically 20 to 40% too narrow, by our tests, and can be under half the real one."], "on_the_method": {"known_error": "This sort of defect wasn't checked systematically, but donors' levels deeper than 0.1 eV were 0.3 eV from measured ones on average, and anion vacancies' 0.5 eV."}}, "run_times": {"this_property": ["Our DFT code, HSE06 single point with band energies (14 atoms, 5×5×5 k-mesh, bands at 1 k-point): 50 s on 16 vCPUs (AMD EPYC).", "Our DFT code, r²SCAN single point with band energies (14 atoms, 5×5×5 k-mesh, bands at 4 k-points): 6 s on 4 vCPUs (AMD EPYC).", "Our DFT code, r²SCAN DFPT Γ-point phonons, permittivity and Born charges with their ground state (14 atoms, 5×5×5 k-mesh, 7×7×7 k-mesh for the density and further k-points of its own for the field's response): 85 s on 4 vCPUs (AMD EPYC 9R45).", "pydefect, finite-size charge corrections, 34 runs: 2 to 5 s each on 4 vCPUs, summing to 92 s.", "Its runs, timed or not, include those on the perfect crystal, and the semilocal search for the defect's structures."]}}